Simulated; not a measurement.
{"reaction": "B(NEt2)3 + H2S → B(NEt2)2(SH) + HNEt2", "what": "Exchange of NEt2 in tris(diethylamino)borane with H2S, in the gas", "ligands": {"NEt2": "diethylamido", "SH": "sulfanyl"}, "about": "Each species is calculated as one uncharged molecule in vacuum, in its lowest form found, whatever its form in a real solid, liquid or vapour. Molecules are chosen to fill series, and some have never been made.", "series": ["Exchange of NEt2 in M(NEt2)3 with H2S, in the gas", "Exchange of X in BX3 with H2S, in the gas", "Exchange of NEt2 in B(NEt2)3 with a co-reactant, in the gas"], "method": {"program": "The DFT code, in Gaussian basis sets, with all electrons and scalar relativity (X2C).", "structures": "Shapes, conformers and spins were searched with the learned potential OrbMol-v2. The lowest few of each spin were then relaxed in PBE0-D3(BJ), which also gave the harmonic vibrations. That used x2c-TZVPPall on C and H, and the energies' basis on other atoms.", "energies": "Single points on those structures, each with a search for lower electronic states, in x2c-TZVPPall (quadruple zeta from K on) with added diffuse functions, and with no counterpoise correction. Open shells are unrestricted, and so is a singlet where that lowers it. Each species has the spin that is lowest in ωB97M-V, which is the main method. ωB97M(2) is a double hybrid.", "CCSD(T)": "On restricted Hartree–Fock orbitals, in x2c-TZVPPall, plus MP2's change on going to x2c-QZVPPall with added diffuse functions. Hf to Hg instead have cc-pwCVTZ-PP and cc-pwCVQZ-PP, with core potentials. The valence is correlated, with any shells just under it, and the rest is frozen. It isn't extrapolated to a complete basis.", "thermal_terms": "An ideal gas at 1 bar, of rigid rotors with PBE0-D3(BJ)'s unscaled harmonic vibrations. The entropy of modes under about 100 cm⁻¹ is damped by Grimme's formula. Only one conformer counts, so entropies and free energies of floppy molecules are rough. All the methods share these terms, and the spin–orbit shift.", "charges_and_bond_orders": "Intrinsic charges and spin populations come from the DFT code's own form of intrinsic atomic orbitals, and bond orders are Wiberg–Mayer indices in similar orbitals.", "spin_orbit_coupling": "Only degenerate radicals' first-order lowering is counted, from their PBE0 orbitals, or for a free atom from the DFT code's built-in PBE atom."}, "check_against_measurements": "This reaction counts as unchecked, as the check had too few cases like it. On 30 measured exchange enthalpies (nearly all the mean, per ligand, of replacing all of a centre's halides, methyls or hydrides with HF or water), ωB97M-V is off by a mean of 5 kJ/mol (11%), and passes the marks that were set beforehand.", "check_of_the_search": "Of 139 random reactions that were searched again, with 2.5 times the effort and other random starts, 0 of 263 species and 2 of 32 saddles came out over 4 kJ/mol lower. The largest fall in a barrier was 41 kJ/mol (13%). The reaction enthalpies moved by a mean of 0.1 kJ/mol (0.04%). That leaves out 1 whose repeat hadn't ended.", "products_less_reactants": {"enthalpy_at_298_K_kJ_per_mol": {"ωB97M-V": 22.9, "PBE0-D3(BJ)": 13.7, "r²SCAN-D4": 16.2, "ωB97M(2)": 19.8, "CCSD(T)": 20.6}, "agreement": "The 5 values agree on its sign. They span 9 kJ/mol, or 40% of ωB97M-V's.", "its_parts_kJ_per_mol": {"ωB97M-V electronic energy": 14.8, "spin–orbit shift": 0.0, "PBE0-D3(BJ) zero-point energy": 11.6, "heating to 298 K": -3.4}, "PBE0-D3(BJ)_entropy_at_298_K_J_per_mol_K": 47, "ωB97M-V_Gibbs_energy_at_1_bar_kJ_per_mol": {"298 K": 9, "500 K": -3, "700 K": -15}, "D3(BJ)_dispersion's_part_of_PBE0's_value_kJ_per_mol": 13.3}, "barrier": {"path": "One step, in the reactant's spin, in which one molecule of the co-reactant binds to the centre, and passes a hydrogen to the leaving ligand's donor atom. No other mechanism was searched, and one may be faster. Any complex of the two reactants isn't calculated here. Where a Lewis acid meets a base such as NH3 or H2O, the barrier from their complex can be higher by 100 kJ/mol or more.", "search": "It's the lowest found in 48 tries with the learned potential OrbMol-v2, refined in PBE0-D3(BJ). Only the potential's own saddle, which lies close by, was followed downhill to both sides.", "check_against_measurements": "This kind of step is unchecked, as the check had no such case. A check on 9 measured activation energies (of β-hydride elimination from alkyls of B, Al and Ga, and of the decay of SiH4, Si2H6 and GeH4) missed its marks, as only 5 gave a saddle in PBE0. With ωB97M-V added for such saddles, 9 of the same cases give one, and ωB97M-V is off by a mean of 10 kJ/mol (6.3%), and most on Si2H6, whose saddle lies under its products. Its changes between like molecules are 83% off, and too few are clear for a verdict.", "from_the_separate_reactants_to_the_saddle_without_tunnelling": {"enthalpy_at_298_K_kJ_per_mol": {"ωB97M-V": 69.2, "PBE0-D3(BJ)": 65.3, "r²SCAN-D4": 67.6, "ωB97M(2)": 72.5, "CCSD(T)": 72.5}, "agreement": "The 5 values agree on its sign. They span 7 kJ/mol, or 10% of ωB97M-V's.", "its_parts_kJ_per_mol": {"ωB97M-V electronic energy": 57.5, "spin–orbit shift": 0.0, "PBE0-D3(BJ) zero-point energy": 16.8, "heating to 298 K": -5.1}, "PBE0-D3(BJ)_entropy_at_298_K_J_per_mol_K": -161, "ωB97M-V_Gibbs_energy_at_1_bar_kJ_per_mol": {"298 K": 117, "500 K": 148, "700 K": 178}, "D3(BJ)_dispersion's_part_of_PBE0's_value_kJ_per_mol": -28.2}, "saddle_in_PBE0-D3(BJ)": {"imaginary_wavenumber_cm⁻¹": 108, "breaking": [{"bond": "S–H", "length_Å": 2.199, "order": 0.11}, {"bond": "B–N", "length_Å": 1.599, "order": 0.75}], "forming": [{"bond": "N–H", "length_Å": 1.046, "order": 0.72}, {"bond": "B–S", "length_Å": 2.723, "order": 0.26}], "moving_hydrogen's_intrinsic_charge_e": 0.32, "centre's_intrinsic_charge_e": 0.36, "atoms_Å": "B 0.000 0.000 0.000; C 0.043 2.847 -2.285; C 0.639 1.506 -1.889; N -0.314 0.620 -1.248; C -1.481 0.288 -2.043; C -1.149 -0.278 -3.414; H 0.820 3.494 -2.696; H -0.395 3.349 -1.419; H -0.735 2.746 -3.044; H 1.086 1.034 -2.773; H 1.452 1.672 -1.184; H -2.131 1.165 -2.164; H -2.054 -0.469 -1.507; H -0.681 0.463 -4.064; H -2.062 -0.618 -3.906; H -0.473 -1.129 -3.318; C 3.031 -1.814 0.293; C 2.362 -0.598 -0.321; N 1.323 -0.029 0.524; C 1.739 0.408 1.836; C 2.823 1.475 1.803; H 3.758 -2.229 -0.408; H 3.566 -1.573 1.215; H 2.282 -2.580 0.501; H 1.882 -0.905 -1.250; H 3.117 0.155 -0.580; H 0.878 0.827 2.351; H 2.087 -0.435 2.447; H 3.748 1.101 1.362; H 3.054 1.809 2.817; H 2.498 2.341 1.222; C -2.244 -1.683 2.682; C -1.033 -0.881 2.261; N -1.256 -0.163 0.976; C -2.117 1.035 1.099; C -1.403 2.223 1.704; H -2.021 -2.218 3.605; H -2.488 -2.418 1.913; H -3.117 -1.055 2.871; H -0.757 -0.154 3.022; H -0.182 -1.540 2.096; H -2.459 1.283 0.096; H -2.994 0.766 1.689; H -1.094 2.042 2.734; H -0.522 2.485 1.116; H -2.072 3.084 1.711; S -0.600 -2.621 -0.431; H -1.705 -0.908 0.394; H -0.948 -2.683 -1.723"}}, "rates": {"method": "Transition-state theory for this one path, with no tunnelling or recrossing, for a free precursor molecule in 100 Pa of the co-reactant. It's capped where the step or its reverse would outrun the collisions of hard spheres 5 Å across. Where the two bind by over about 90 kJ/mol, most of the precursor can be held as their complex, and reacts more slowly than this. It's the forward rate alone, in the high-pressure limit, so a small molecule at a reactor's pressure can be far slower, and a surface far faster. The rates aren't checked against measurements, and an error of 10 kJ/mol changes one 8-fold at 300 °C. The methods share their entropies, whose error can be tenfold too, and isn't in the spread.", "200 °C": {"log10_of_the_rate_per_s": {"ωB97M-V": -5.9, "PBE0-D3(BJ)": -5.5, "r²SCAN-D4": -5.7, "ωB97M(2)": -6.3, "CCSD(T)": -6.3}, "spread_across_methods_in_powers_of_ten": 0.8, "in_ωB97M-V": {"set_by": "the saddle", "ΔH_kJ_per_mol": 69, "log10_of_the_prefactor_of_exp(−ΔH/RT)_per_s": 1.8}}, "300 °C": {"log10_of_the_rate_per_s": {"ωB97M-V": -4.4, "PBE0-D3(BJ)": -4.1, "r²SCAN-D4": -4.3, "ωB97M(2)": -4.7, "CCSD(T)": -4.7}, "spread_across_methods_in_powers_of_ten": 0.7, "in_ωB97M-V": {"set_by": "the saddle", "ΔH_kJ_per_mol": 70, "log10_of_the_prefactor_of_exp(−ΔH/RT)_per_s": 1.9}}, "400 °C": {"log10_of_the_rate_per_s": {"ωB97M-V": -3.4, "PBE0-D3(BJ)": -3.1, "r²SCAN-D4": -3.2, "ωB97M(2)": -3.6, "CCSD(T)": -3.6}, "spread_across_methods_in_powers_of_ten": 0.6, "in_ωB97M-V": {"set_by": "the saddle", "ΔH_kJ_per_mol": 70, "log10_of_the_prefactor_of_exp(−ΔH/RT)_per_s": 2.1}}}, "species": [{"species": "B(NEt2)3", "name": "tris(diethylamino)borane", "formula": "C12H30BN3", "spin": "singlet", "starts_relaxed": {"by the learned potential": 60, "by DFT, until clearly higher": 2}, "in_PBE0-D3(BJ)": {"bonds_to_the_centre": [{"ligand": "NEt2", "count": 3, "distances_Å": {"B–N": 1.439}, "bond_order": 1.12, "relaxed_force_constant_N_per_m": 517, "ligand's_intrinsic_charge_e": -0.11}], "angles_degrees": {"N–B–N": [120]}, "centre's_charge_e": {"intrinsic": 0.34, "Bader": 2.24}, "dipole_moment_D": 0.0, "highest_filled_level_eV": -5.81, "orbital_gap_eV": 5.52, "zero_point_energy_kJ_per_mol": 1116.4, "entropy_at_298_K_J_per_mol_K": 601, "strongest_harmonic_infrared_bands_[cm⁻¹,km/mol]": [[1304, 392], [1468, 497], [1477, 242], [2995, 321], [3125, 365]], "atoms_Å": "B 0.000 0.000 0.000; C 0.049 2.443 -2.648; C 0.606 1.105 -2.185; N -0.311 0.349 -1.361; C -1.559 -0.036 -1.983; C -1.384 -0.946 -3.189; H 0.808 2.995 -3.205; H -0.257 3.049 -1.793; H -0.815 2.324 -3.304; H 0.924 0.528 -3.064; H 1.504 1.283 -1.594; H -2.146 0.843 -2.281; H -2.150 -0.559 -1.231; H -0.856 -0.449 -4.006; H -2.358 -1.258 -3.572; H -0.820 -1.841 -2.918; C 2.771 -2.304 -0.012; C 2.270 -0.964 -0.529; N 1.357 -0.298 0.374; C 1.886 0.052 1.674; C 3.052 1.027 1.616; H 3.398 -2.788 -0.764; H 3.370 -2.198 0.894; H 1.932 -2.967 0.213; H 1.741 -1.124 -1.468; H 3.134 -0.328 -0.766; H 1.076 0.505 2.244; H 2.196 -0.841 2.234; H 3.922 0.599 1.114; H 3.362 1.306 2.625; H 2.767 1.936 1.082; C -2.213 -1.969 2.051; C -1.030 -1.013 2.068; N -1.046 -0.052 0.987; C -2.173 0.854 0.954; C -2.274 1.747 2.181; H -2.110 -2.711 2.846; H -2.268 -2.496 1.096; H -3.162 -1.453 2.208; H -0.988 -0.515 3.046; H -0.110 -1.590 1.978; H -2.062 1.482 0.070; H -3.120 0.311 0.829; H -2.457 1.174 3.093; H -1.353 2.316 2.320; H -3.100 2.453 2.068"}}, {"species": "H2S", "name": "hydrogen sulfide", "formula": "H2S", "smiles": "S", "spin": "singlet"}, {"species": "B(NEt2)2(SH)", "name": "bis(diethylamino)(sulfanyl)borane", "formula": "C8H21BN2S", "spin": "singlet", "starts_relaxed": {"by the learned potential": 52, "by DFT, until clearly higher": 2}, "in_PBE0-D3(BJ)": {"bonds_to_the_centre": [{"ligand": "NEt2", "count": 2, "distances_Å": {"B–N": 1.422}, "bond_order": 1.2, "relaxed_force_constant_N_per_m": 545, "ligand's_intrinsic_charge_e": -0.06}, {"ligand": "SH", "count": 1, "distances_Å": {"B–S": 1.857}, "bond_order": 1.1, "relaxed_force_constant_N_per_m": 252, "ligand's_intrinsic_charge_e": -0.07}], "angles_degrees": {"N–B–N": [124], "N–B–S": [116, 120]}, "centre's_charge_e": {"intrinsic": 0.21, "Bader": 2.09}, "dipole_moment_D": 2.1, "highest_filled_level_eV": -6.01, "orbital_gap_eV": 5.74, "zero_point_energy_kJ_per_mol": 775.3, "entropy_at_298_K_J_per_mol_K": 521, "strongest_harmonic_infrared_bands_[cm⁻¹,km/mol]": [[1305, 150], [1497, 193], [1520, 170], [3051, 134], [3126, 115]], "atoms_Å": "B 0.000 0.000 0.000; C 0.377 -0.851 -3.267; C 1.187 -0.994 -1.987; N 0.382 -1.123 -0.784; C -0.250 -2.421 -0.623; C 0.706 -3.569 -0.337; H -0.266 -1.715 -3.441; H 1.043 -0.757 -4.128; H -0.254 0.039 -3.229; H 1.836 -0.126 -1.870; H 1.849 -1.861 -2.068; H -0.821 -2.659 -1.529; H -0.985 -2.342 0.177; H 1.400 -3.737 -1.162; H 1.297 -3.386 0.562; H 0.144 -4.494 -0.192; C -2.725 0.270 2.430; C -1.447 0.877 1.876; N -0.540 -0.106 1.315; C -0.107 -1.148 2.228; C 0.534 -0.616 3.500; H -2.535 -0.388 3.280; H -3.240 -0.310 1.661; H -3.397 1.060 2.771; H -0.955 1.464 2.663; H -1.708 1.577 1.083; H -0.938 -1.814 2.494; H 0.625 -1.759 1.704; H -0.174 -0.065 4.122; H 1.367 0.049 3.264; H 0.916 -1.446 4.097; S 0.223 1.663 -0.795; H 0.247 2.387 0.332"}}, {"species": "HNEt2", "name": "diethylamine", "formula": "C4H11N", "smiles": "CCNCC", "spin": "singlet"}], "run_times": ["search over shapes, conformers and spins, with the learned potential OrbMol-v2, 4 runs (3 to 46 atoms): 17 to 491 s each on 4 vCPUs (AMD EPYC).", "PBE0-D3(BJ) relaxations and vibrations, in the DFT code, 2 runs (33 to 46 atoms): 186 to 507 s each on 16 vCPUs (AMD EPYC, Intel Xeon).", "single points in four functionals, with PBE0's charges and bond orders, in the DFT code, 3 runs (33 to 49 atoms): 119 to 1,096 s each on 16 vCPUs (AMD EPYC, Intel Xeon).", "PBE0-D3(BJ) relaxations and vibrations, in the DFT code, 2 runs (3 to 16 atoms): 8 to 40 s each on 4 vCPUs (AMD EPYC).", "single points in four functionals, with PBE0's charges and bond orders, in the DFT code, 2 runs (3 to 16 atoms): 10 to 66 s each on 4 vCPUs (AMD EPYC).", "CCSD(T) in a triple-zeta basis, and MP2 in a quadruple-zeta one, in the DFT code, 3 runs (33 to 49 atoms): 68 to 244 s each on one H200.", "CCSD(T) in a triple-zeta basis, and MP2 in a quadruple-zeta one, in the DFT code (3 atoms): 7 s on 4 vCPUs (AMD EPYC).", "CCSD(T) in a triple-zeta basis, and MP2 in a quadruple-zeta one, in the DFT code (16 atoms): 30 s on 16 vCPUs (AMD EPYC).", "search for the saddle point, with the learned potential OrbMol-v2 (49 atoms): 2,784 s on 4 vCPUs (AMD EPYC).", "PBE0-D3(BJ) saddle search and vibrations, in the DFT code (49 atoms): 564 s on 16 vCPUs (AMD EPYC)."]}